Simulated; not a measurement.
{"formula": "WSeS", "space_group": "P-3m1", "property": "point defect", "of": {"defect": "Se vacancy", "site": ["Se", "2d", "1/3", "2/3", 0.4365]}, "method": {"name": "r²SCAN+rVV10 supercell at one k-point, searched from several starting structures in PBEsol, corrected for its size, and set against HSE06's band edges", "program": "VASP 6.6.1, with our DFT code for the band edges and the permittivity, and pydefect 0.10.1 for the correction", "known_error": "Seven anion vacancies' levels were 0.6 eV from measured ones on average; formation energies were 0.5 eV off for Schottky and Frenkel pairs, nearly all in halides, and a like calculation of neutral oxygen vacancies was 0.8 eV off."}, "notes": ["Charges from +2 to −2 were calculated, in a supercell of 108 atoms whose images lie 9.7 Å apart. There, at one mean-value k-point, away from Γ, VASP relaxed ten defect structures with PBEsol, and then, with r²SCAN+rVV10, the best at each charge that the defect held. A relaxation stops, often at its first step in the second functional, once it is predicted to gain under 4 meV more in the first or 8 meV in the second, and that gain is counted. One that runs out of steps may have up to 50 meV left. The size correction (after Kumagai and Oba) uses a static permittivity taken as 5.9 to 14.1 by axis. In our DFT code's perturbation theory with r²SCAN a polar vibration is too near zero in frequency to fix the permittivity, and that vibration is taken as real and very soft. Of two sites it is on the one that is lowest at a charge of +2, by 0.01 eV in PBEsol. Its other charges were started only there, and on another site its levels may differ.", "The remaining notes are on the crystal's structure and ground state.", "With spin–orbit coupling a gap in r²SCAN+rVV10 is usually too narrow, so it needn't be nearer the real one than the gap without."], "caution": "Some of these results are doubtful; see the notes after them.", "values": {"host_band_gap_eV": 1.18, "stable_charges": [0, -2], "transition_levels": [{"charges": "0/-2", "above_valence_band_eV": 1.12, "below_conduction_band_eV": 0.06}], "formation_energy_with_fermi_level_at_valence_band_top_eV": {"0": 1.83, "-1": 3.09, "-2": 4.06}, "formation_energy_with_fermi_level_in_mid_gap_eV": 1.83, "growth_for_these_energies": {"favours_the_defect": "most", "chemical_potentials_from_elements_at_0_K_eV": {"Se": -0.92}, "in_equilibrium_with": ["the phases into which the crystal would decompose, in its place", "elemental W", "solid WSe₂ from the Materials Project"]}, "opposite_growth": {"chemical_potentials_from_elements_at_0_K_eV": {"Se": 0.0}, "in_equilibrium_with": ["the phases into which the crystal would decompose, in its place", "elemental Se"], "adds_to_formation_energy_eV": 0.92}, "capture_of_a_carrier": {"charge_before": -2, "captures": "hole", "zero_phonon_line_eV": 0.97, "relaxation_energy_eV": 0.04, "mean_phonon_energy_meV": null, "huang_rhys_factor": null, "classical_barrier_to_nonradiative_capture_eV": null, "emission_peak_if_radiative_eV": 0.93, "emission_width_at_300_K_eV": 0.1}}, "structure": {"cell": {"a": 3.232, "c": 25.659}, "sites": [["W", "2d", "1/3", "2/3", 0.1207], ["W", "2d", "1/3", "2/3", 0.6293], ["Se", "2d", "1/3", "2/3", 0.3048], ["Se", "2d", "1/3", "2/3", 0.4365], ["S", "2d", "1/3", "2/3", 0.8191], ["S", "2d", "1/3", "2/3", 0.9393]], "relaxed_in": "r²SCAN+rVV10", "starting_structure": "a calculated one from the Alexandria database"}, "ground_state": {"method": "r²SCAN+rVV10", "program": "our DFT code", "energy_above_hull_meV_per_atom": 13, "magnetic_order": "none"}, "notes_on_the_results": {"notes": ["Aligned by the mean electrostatic potential, HSE06's valence-band top lies 0.21 eV below r²SCAN+rVV10's, and its conduction-band bottom 0.10 eV above r²SCAN+rVV10's, whose gap is 0.87 eV with the supercell's settings. These values leave out spin–orbit coupling, which narrows the ground state's gap by 0.11 eV. Unless it is said below, a deep level stays put while those edges move, so its depth changes by that edge's shift.", "The level (0/−2) takes more than one electron at once (negative U), and there the charge −1 lies 0.15 eV higher.", "At a charge of 0, its 3 nearest W (at first 2.52 Å away) move about 0.05 Å inwards. At a charge of −2, its 3 nearest W (at first 2.52 Å away) move about 0.05 Å inwards.", "These energies put the crystal 13 meV per atom above its competing phases of other formulas, which is within the functional's error, so it is taken as level with them, which narrows the chemical potentials' range or fixes them.", "At a charge of −2 the defect can capture a hole from the valence-band top, which frees 0.97 eV. The atoms then move, by 2.8 amu^½ Å in mass-weighted distance, and give 0.04 eV to phonons, so the emission peaks at 0.93 eV. They relax too little within the cell for the phonons' energy to be told from noise, but by a classical estimate the band is 0.10 eV wide at half its height at 300 K. As it came, that energy is 21 meV, for a Huang–Rhys factor of 1.7, which is only for information. The two states' parabolas cross 5.9 eV up, which is the classical barrier to capture without light. Any error in HSE06's gap passes into these energies. This capture is at the level (−1/−2), 0.97 eV above the valence-band top and 0.21 eV below the conduction-band bottom. That isn't among the levels above, since the state at a charge of −1 misses being stable by 0.15 eV where it comes nearest. In that state, with one unpaired electron, its 3 nearest W (at first 2.52 Å away) move about 0.05 Å inwards. With so little relaxation the barrier can't be told from noise either. In our tests in GaN, this method's emission peaks were 0.15 to 0.9 eV too low.", "That near the conduction-band bottom, and at so high a charge, (0/−2) may not lie in the gap at all, given the error of the correction for the cell's size.", "The level (0/−2) lies inside r²SCAN's own conduction band, and would leave the gap if it moved with that edge to HSE06's.", "The remaining notes are on the crystal's structure and ground state.", "At its size, the gap in r²SCAN+rVV10 is typically 20 to 40% too narrow, by our tests, and can be under half the real one."]}, "run_times": {"this_property": ["Our DFT code, r²SCAN single point, 2 runs (12 atoms): 7 s (49 k-points) and 13 s (225 k-points) on 4 vCPUs (AMD EPYC).", "Our DFT code, r²SCAN single point with band energies (12 atoms, 144 k-points, bands at 122 k-points): 13 s on 16 vCPUs (AMD EPYC).", "Our DFT code, r²SCAN single point with band energies, 2 runs (12 atoms, 144 k-points): 8 s (bands at 4 k-points) and 9 s (bands at 21 k-points) on 4 vCPUs (AMD EPYC).", "Our DFT code, HSE06 single point with band energies (12 atoms, 144 k-points, bands at 2 k-points): 3.6 min on 16 vCPUs (AMD EPYC).", "Our DFT code, HSE06 single point (12 atoms, 144 k-points): 96 s on 16 vCPUs (AMD EPYC).", "Our DFT code, r²SCAN DFPT Γ-point phonons, permittivity and Born charges with their ground state (12 atoms, 144 k-points, further k-points of its own for the field's response): 68 s on 16 vCPUs (AMD EPYC).", "pydefect, finite-size charge corrections, 12 runs: 2 to 5 s each on 4 vCPUs, summing to 31 s.", "Its runs, timed or not, include those on the perfect crystal, and any on an element, but not those behind its hull of competing phases."]}}